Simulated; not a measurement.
{"material": "amorphous Al₃₅Ti₃₅La₃₀ oxide", "family": "amorphous high-κ oxides", "design": {"base": "La", "second": "Al", "second_percent": 35, "third": "Ti", "third_percent": 35, "fourth": null, "fourth_percent": 0, "nitrogen": 0}, "nominal_atomic_percent": {"Al": 13.08, "La": 11.21, "O": 62.62, "Ti": 13.08}, "method": "One cell of this glass, which learned potentials quenched from the melt and DFT then relaxed. One cell's values scatter about the glass's. Springs kept the hot anions from pairing. So fast a quench leaves more disorder than a real glass has, and the composition may really crystallise or unmix. VASP then calculated the cells in r²SCAN+rVV10 at one k-point, without spin. A cell counts as relaxed if no force is over 0.15 eV/Å. A learned potential proposes how the ions follow a strain or a field, and directions in which it slides are pinned. That can leave one cell's modulus a fifth too high. The moduli are Voigt's averages, an upper bound. Neighbours are counted within 1.32 times the cation's usual distance to its three nearest anions, and their means are over the cations. The mean bond length averages each kind of bond's median. The formation energy is from the elements' crystals and molecules, whose runs had their own cutoff and k-meshes, with no correction. The electrons' responses are plain r²SCAN's. The spectrum is of independent electrons on a finer mesh, with the empty bands raised by HSE06's shift. Tauc's line is fitted where α is 30,000 to 200,000 per cm, and no gap is given where it ends well below the cells' lowest transitions. The index is at 633 nm, from ε∞ in a finite field, with that spectrum's dispersion.", "check_against_measurements": {"summary": "Against measurements on dense films and bulk glasses of oxides and oxynitrides, this method's mean error, and its root-mean-square error in a change, were: density 1% low and 5% (45 cases); Young's modulus 18% low and 21% (29 cases); index 1% high and 3% (34 cases); dielectric constant κ 3% low and 37% (76 cases); Tauc gap 13% low and 23% (31 cases, and 1 with no value). Over amorphous materials of all sorts, they were 1% high and 2% for 50 bond lengths, and 1% high and 13% for 53 coordination numbers. No formation energy or thermal conductivity was compared.", "properties": {"density": {"bar": "met", "least_change_taken_as_resolved": "12%"}, "Young's modulus": {"bar": "missed, with an error in a change of 21% (23% among films), against a bar of 11% and 64% for predicting no change", "least_change_taken_as_resolved": "26%"}, "refractive index": {"bar": "missed, with an error in a change of 4.1% among films, against a bar of 3.5% and 19% for predicting no change", "least_change_taken_as_resolved": "7%"}, "dielectric constant κ": {"bar": "missed, with an error in a change of 37% (45% among films), against a bar of 15% and 90% for predicting no change", "least_change_taken_as_resolved": "57%"}, "Tauc gap": {"bar": "missed, with an error in a change of 23%, against a bar of 9% and 39% for predicting no change", "least_change_taken_as_resolved": "26%"}, "mean bond length": {"bar": "missed, with an error in a change of 2.7% among films, against a bar of 2% and 22% for predicting no change", "least_change_taken_as_resolved": "4%"}, "mean coordination number": {"bar": "missed, with an error in a change of 13% (15% among films), against a bar of 10% and 69% for predicting no change", "least_change_taken_as_resolved": "17%"}}}, "known_limit": "In the comparison with measurements, five of nine films with much La or Zr had a calculated κ of 1.6 to 1.8 times the measured one, though two of LaLuO₃ had a third too little. So a rise in κ that comes from adding either may not be real.", "atoms_in_the_cell": {"Al": 13, "La": 11, "O": 62, "Ti": 13}, "density_g_per_cm3": 4.516, "youngs_modulus_gpa": 99.374, "mean_coordination": 5.568, "mean_bond_length_angstrom": 2.11, "formation_energy_ev_per_atom": -3.462, "static_dielectric_constant": 19.565, "refractive_index": 2.024, "tauc_gap_ev": 4.485, "bulk_modulus_gpa": 104.921, "shear_modulus_gpa": 37.021, "electronic_dielectric_constant": 3.951, "hse06_gap_between_levels_at_gamma_ev": 4.384, "failures": [], "structure_from_the_learned_potential": {"cubic_cell_side_angstrom": 10.883, "positions_angstrom": {"Al": [[0.426, 4.444, 4.634], [1.974, 8.084, 0.55], [6.362, 10.748, 2.448], [10.382, 9.828, 4.082], [2.473, 0.425, 0.48], [1.842, 9.161, 6.052], [10.073, 7.576, 1.697], [1.603, 9.769, 9.02], [3.092, 2.163, 9.17], [8.986, 10.036, 1.42], [4.116, 7.564, 5.91], [8.58, 4.216, 8.619], [3.866, 1.835, 6.17]], "La": [[7.369, 0.278, 5.52], [0.828, 6.63, 8.229], [4.997, 8.702, 10.65], [10.225, 1.604, 9.98], [0.569, 1.374, 5.584], [7.051, 6.882, 7.466], [3.452, 10.444, 3.53], [6.2, 1.819, 10.157], [4.145, 5.02, 0.174], [6.403, 7.488, 3.176], [2.517, 6.631, 3.312]], "O": [[2.898, 1.687, 4.651], [9.794, 0.743, 1.193], [7.892, 10.057, 2.854], [1.421, 5.498, 10.278], [1.274, 8.27, 9.859], [3.38, 9.667, 8.836], [4.597, 3.448, 6.184], [9.721, 6.001, 0.675], [9.699, 10.563, 5.756], [7.939, 5.615, 9.473], [2.696, 1.818, 7.491], [3.482, 7.166, 0.71], [6.502, 3.938, 4.194], [10.827, 1.887, 7.742], [0.852, 3.693, 6.118], [7.638, 6.646, 5.171], [0.921, 7.111, 1.587], [4.751, 5.911, 6.025], [9.505, 4.685, 4.865], [1.589, 2.898, 9.643], [9.511, 10.199, 8.776], [0.819, 9.457, 7.448], [6.498, 6.775, 0.886], [2.656, 9.649, 1.099], [2.368, 1.403, 1.961], [3.266, 10.185, 6.15], [2.45, 4.862, 7.804], [7.649, 4.518, 7.13], [3.799, 1.134, 10.422], [5.246, 0.832, 6.739], [8.274, 2.706, 2.658], [1.259, 9.796, 4.533], [6.008, 10.462, 8.942], [5.633, 0.233, 4.001], [5.21, 8.505, 6.93], [4.857, 6.002, 8.825], [1.273, 0.197, 10.097], [4.438, 3.153, 2.963], [4.786, 5.795, 3.201], [6.147, 3.843, 0.853], [0.448, 6.13, 4.2], [8.856, 6.997, 2.901], [7.741, 10.664, 0.004], [2.19, 4.476, 1.765], [8.989, 8.424, 0.517], [5.386, 9.425, 1.867], [10.608, 3.293, 0.931], [6.138, 1.371, 1.605], [4.185, 8.188, 4.26], [8.165, 2.693, 9.347], [2.383, 7.51, 6.248], [9.601, 7.414, 7.572], [8.399, 2.271, 5.701], [4.428, 3.379, 9.108], [0.576, 3.063, 3.522], [10.345, 9.218, 2.412], [10.345, 4.472, 8.482], [10.282, 0.755, 3.646], [7.771, 9.352, 7.175], [7.176, 8.093, 9.596], [9.978, 8.322, 5.116], [2.729, 4.493, 4.341]], "Ti": [[9.628, 9.208, 7.091], [4.202, 4.739, 7.673], [7.769, 9.797, 9.272], [7.939, 3.917, 5.416], [4.616, 4.489, 4.501], [0.895, 3.405, 7.951], [2.56, 2.958, 2.983], [0.515, 4.992, 0.771], [9.977, 2.115, 2.416], [8.049, 6.785, 10.847], [4.588, 10.127, 7.517], [6.412, 3.022, 2.39], [9.4, 6.681, 4.567]]}}, "structure_relaxed_by_dft": {"cubic_cell_side_angstrom": 10.87, "positions_angstrom": {"Al": [[0.455, 4.465, 4.629], [1.967, 8.062, 0.535], [6.371, 10.733, 2.445], [10.38, 9.825, 4.052], [2.458, 0.41, 0.485], [1.85, 9.165, 6.043], [10.063, 7.554, 1.687], [1.579, 9.751, 9.006], [3.083, 2.16, 9.175], [8.968, 10.012, 1.404], [4.115, 7.551, 5.922], [8.56, 4.197, 8.591], [3.859, 1.824, 6.172]], "La": [[7.364, 0.31, 5.537], [0.821, 6.613, 8.199], [5.0, 8.702, 10.639], [10.211, 1.602, 9.967], [0.555, 1.395, 5.566], [7.033, 6.868, 7.453], [3.464, 10.442, 3.525], [6.185, 1.801, 10.148], [4.18, 5.016, 0.202], [6.398, 7.493, 3.173], [2.531, 6.635, 3.302]], "O": [[2.898, 1.696, 4.645], [9.746, 0.746, 1.185], [7.885, 10.01, 2.854], [1.413, 5.498, 10.251], [1.249, 8.249, 9.84], [3.356, 9.64, 8.827], [4.579, 3.443, 6.184], [9.706, 5.984, 0.673], [9.685, 10.559, 5.739], [7.923, 5.593, 9.452], [2.696, 1.808, 7.497], [3.479, 7.151, 0.695], [6.487, 3.921, 4.207], [10.82, 1.871, 7.732], [0.826, 3.707, 6.123], [7.614, 6.689, 5.149], [0.92, 7.089, 1.574], [4.749, 5.901, 6.023], [9.507, 4.706, 4.841], [1.575, 2.887, 9.646], [9.503, 10.165, 8.776], [0.808, 9.458, 7.427], [6.475, 6.772, 0.883], [2.642, 9.623, 1.101], [2.365, 1.406, 1.953], [3.272, 10.199, 6.142], [2.447, 4.851, 7.799], [7.646, 4.515, 7.096], [3.788, 1.116, 10.415], [5.251, 0.846, 6.755], [8.261, 2.704, 2.695], [1.27, 9.788, 4.518], [5.987, 10.443, 8.942], [5.654, 0.26, 4.0], [5.197, 8.488, 6.953], [4.854, 6.003, 8.82], [1.257, 0.186, 10.092], [4.432, 3.154, 2.956], [4.788, 5.791, 3.21], [6.167, 3.835, 0.861], [0.463, 6.159, 4.214], [8.858, 6.98, 2.899], [7.696, 10.614, 0.02], [2.202, 4.466, 1.746], [8.983, 8.398, 0.503], [5.363, 9.426, 1.88], [10.592, 3.28, 0.934], [6.137, 1.365, 1.6], [4.176, 8.189, 4.273], [8.144, 2.662, 9.299], [2.384, 7.513, 6.264], [9.591, 7.38, 7.493], [8.461, 2.28, 5.694], [4.418, 3.375, 9.118], [0.579, 3.074, 3.519], [10.336, 9.206, 2.386], [10.32, 4.452, 8.481], [10.276, 0.754, 3.625], [7.762, 9.355, 7.167], [7.172, 8.069, 9.581], [9.975, 8.34, 5.097], [2.705, 4.497, 4.338]], "Ti": [[9.62, 9.196, 7.054], [4.198, 4.735, 7.677], [7.766, 9.778, 9.253], [7.955, 3.912, 5.389], [4.606, 4.476, 4.506], [0.889, 3.394, 7.949], [2.545, 2.953, 2.978], [0.527, 4.98, 0.764], [9.958, 2.118, 2.407], [8.03, 6.762, 10.829], [4.577, 10.119, 7.524], [6.391, 3.007, 2.402], [9.389, 6.692, 4.574]]}}, "run_times": ["melt and quench on the learned potential PET-MAD-S 1.6 (with VASP's single points, to correct its pressure), 6 runs (99 atoms): 6,549 to 7,319 s each on 4 vCPUs (AMD EPYC).", "r²SCAN+rVV10 relaxation in VASP, 6 runs (99 atoms): 606 to 2,196 s each on 16 vCPUs (AMD EPYC, Intel Xeon).", "r²SCAN response to a field in VASP, 4 runs (99 atoms): 2,703 to 3,509 s each on 16 vCPUs (AMD EPYC, Intel Xeon).", "r²SCAN+rVV10 force constants in VASP, 4 runs (99 atoms): 586 to 1,634 s each on 16 vCPUs (AMD EPYC, Intel Xeon).", "r²SCAN+rVV10 elastic constants in VASP, 6 runs (99 atoms): 1,277 to 1,969 s each on 16 vCPUs (AMD EPYC, Intel Xeon).", "HSE06 levels in VASP, 4 runs (99 atoms): 256 to 488 s each on 16 vCPUs (AMD EPYC, Intel Xeon).", "r²SCAN optical spectrum in VASP, 4 runs (99 atoms): 947 to 1,177 s each on 16 vCPUs (AMD EPYC, Intel Xeon).", "r²SCAN response to a field in VASP (again, by damped steps, as the Born charges had missed their sum rule) (99 atoms): 2,221 s on 16 vCPUs (Intel Xeon)."]}